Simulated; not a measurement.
{"formula": "Ag3PO4", "space_group": "P-43n", "property": "each d shell's own U and V, and the gap and moments with them", "method": {"name": "linear response for U and V in r²SCAN, starting from the crystal as relaxed in r²SCAN", "program": "dft", "settings": {"element": "Ag"}, "run_in": "r²SCAN+U+V", "as_run": ["Linear response in the DFT code, in r²SCAN, gives this crystal no U. Ag has a full d shell, with every orbital at least 97% filled, and a full shell barely responds to a shift of its levels, so that a U from it would mean nothing."], "in_general": "U, the repulsion within a d shell, and V, that with the ligands' p shells, come from their occupations' response to shifted levels, self-consistently in r²SCAN, on the ground state's structure and magnetic order. A U belongs to its functional and orbitals, here the 2+ ions'. Gaps missed measured ones by 0.4 eV on average in chlorides, bromides and chalcogenides, and 1 in oxides. MnF₂'s is over 3 eV too narrow. The DFT code calculates the states, their responses and each U and V. Our own scripts take means, gaps and orbitals' shares from its outputs, and the middle of any V that it gives only as a range."}, "values": {"mean_U_by_linear_response_in_r²SCAN_in_eV": null, "mean_V_to_the_ligands_by_linear_response_in_r²SCAN_in_eV": null, "band_gap_by_r²SCAN+U+V_in_eV": null, "band_gap_by_r²SCAN+U_with_its_own_U_and_no_V_in_eV": null, "largest_moment_of_an_atom_by_r²SCAN+U+V_in_μB": null}, "structure": {"cell": {"a": 6.019}, "sites": [["Ag", "6c", 0.25, 0.5, 0], ["P", "2a", 0, 0, 0], ["O", "8e", 0.1488, 0.1488, 0.1488]], "relaxed_in": "r²SCAN", "starting_structure": "a measured one from the Crystallography Open Database"}, "notes_on_the_results": {"notes": ["Linear response in the DFT code, in r²SCAN, gives this crystal no U. Ag has a full d shell, with every orbital at least 97% filled, and a full shell barely responds to a shift of its levels, so that a U from it would mean nothing."]}, "run_times": {"this_calculation": ["r²SCAN+U+V ground state (16 atoms, 2×2×2 k-mesh): 3 s on 16 vCPUs (Intel Xeon)."]}}